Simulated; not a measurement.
{"formula": "Y2Cu3Al5", "space_group": "Ibam", "property": "relaxed structure and formation energy", "method": {"name": "r²SCAN", "program": "dft", "known_error": "On alloys and other crystals with few anions or none in our tests, it missed measured formation enthalpies by 0.05 eV per atom and volumes by 1.5% on average. Its competing phases and elements may have used any of our builds. Put on one zero, their energies agreed within 0.13 meV per atom in nine of ten, but about one magnetic run in fifty ended in another state."}, "notes": ["A learned potential took the relaxation's first steps, and DFT finished it. No distortion of lower symmetry was looked for, except any that an order of spins or orbitals brings, so the crystal may be unstable against one.", "The hull is built from a list of measured and predicted phases of these elements, in the same method. Most of those were relaxed by a learned potential and then loosely by DFT, which in a few left the potential's cell as it was.", "In our tests the cohesive energies of 22 transition metals missed by 0.4 eV per atom on average, and a compound carries its elements' errors in proportion.", "The states at the Fermi level are averaged over about 0.1 eV.", "A label such as Cu1 counts that element's sites, in the structure's order.", "The formation energy is relative to hcp Y (ferromagnetic in r²SCAN, unlike the real metal; the moments lower that metal by about 40 meV per Y atom), fcc Cu and fcc Al.", "Our list of phases has no other structure of this formula, so none was compared."], "structure": {"cell": {"a": 10.356, "b": 11.603, "c": 5.833}, "sites": [["Y", "8j", 0.2436, 0.3686, 0], ["Cu", "4a", 0, 0, 0.25], ["Cu", "8j", 0.1275, 0.6271, 0], ["Al", "4b", 0.5, 0, 0.25], ["Al", "8g", 0, 0.2472, 0.25], ["Al", "8j", 0.145, 0.1087, 0]], "relaxed_in": "r²SCAN", "before_relaxation": {"source": "a calculated one from the Alexandria database", "space_group": "Ibam", "cell": {"a": 10.361, "b": 11.723, "c": 5.87}, "sites": [["Y", "8j", 0.242, 0.3684, 0], ["Cu", "4a", 0, 0, 0.25], ["Cu", "8j", 0.1251, 0.6285, 0], ["Al", "4b", 0.5, 0, 0.25], ["Al", "8g", 0, 0.2444, 0.25], ["Al", "8j", 0.1468, 0.1083, 0]]}}, "values": {"formation_energy_eV_per_atom": -0.478, "energy_above_hull_meV_per_atom": 27, "cohesive_energy_eV_per_atom": 4.27, "band_gap_eV": 0.0, "states_at_fermi_level_per_eV_per_atom": 0.32, "unenhanced_sommerfeld_coefficient_mJ_per_K2_per_mol_of_atoms": 0.76, "density_g_per_cm3": 4.77, "volume_Å3_per_atom": 17.52, "magnetic_order": "none", "dimensions_of_bonding": 3, "is_polar": false, "nearest_neighbours_Å": {"Cu–Al": 2.37, "Y–Al": 3.02}, "neighbours": {"Y": "10 Al at 3.02 to 3.31 Å and 6 Cu at 3.10 to 3.39 Å", "Cu1": "6 Al (4 at 2.44 and 2 at 2.87 Å), 2 Cu at 2.92 Å and 4 Y at 3.39 Å [distorted cuboctahedron]", "Cu2": "5 Al (1 at 2.37, 2 at 2.45 and 2 at 2.46 Å) and 4 Y (1 at 3.10, 2 at 3.16 and 1 at 3.23 Å)", "Al1": "4 Cu at 2.46 Å, 4 Al (2 at 2.92 and 2 at 2.93 Å) and 4 Y at 3.29 Å [distorted cuboctahedron]", "Al2": "3 Cu (2 at 2.45 and 1 at 2.87 Å), 5 Al (2 at 2.64, 2 at 2.92 and 1 at 2.93 Å) and 4 Y (2 at 3.24 and 2 at 3.31 Å) [distorted cuboctahedron]", "Al3": "3 Cu (1 at 2.37 and 2 at 2.44 Å), 2 Al at 2.64 Å and 4 Y (1 at 3.02, 2 at 3.15 and 1 at 3.18 Å)"}, "lowest_mixture_of_other_formulas": [{"formula": "Y2Cu5Al5", "space_group": "Pmmm", "share_of_atoms": 0.4, "formation_energy_eV_per_atom": -0.481, "structure_is_from": "Alexandria"}, {"formula": "Y3Cu2Al7", "space_group": "R-3m", "share_of_atoms": 0.4, "formation_energy_eV_per_atom": -0.539, "structure_is_from": "the Materials Project"}, {"formula": "YCu2Al3", "space_group": "P6/mmm", "share_of_atoms": 0.2, "formation_energy_eV_per_atom": -0.483, "structure_is_by_analogy": true}], "energy_above_that_mixture_meV_per_atom": 27}, "notes_on_the_results": {"notes": ["The relaxed crystal is itself among the listed phases, one from Alexandria.", "No lower state came from starting with parallel or opposed spins."]}, "run_times": {"relaxation_and_ground_state": ["The learned potential PET-MAD, first guess at the structure, which DFT may not use (20 atoms): 17 s on 4 vCPUs (AMD EPYC).", "r²SCAN single point, 11 runs: from 9 s (20 atoms, 96 k-points, light settings) to 94 s (40 atoms, 48 k-points, spin-polarised, light settings) on 4 vCPUs, summing to 7.4 min.", "r²SCAN relaxation (20 atoms, 144 k-points, 5 steps): 4 s on one H100 GPU.", "r²SCAN single point with band energies (20 atoms, 144 k-points, bands at 122 k-points): 99 s on 4 vCPUs (Intel Xeon Platinum 8375C).", "Together these used 37 vCPU-minutes and 4 s of an H100."]}}